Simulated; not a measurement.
{"formula": "Ti3IrPtIn3", "space_group": "P-6", "property": "surface energy and work function", "of": {"face": "(0 0 0 1)", "terminations": ["IrPtIn3, with 3 Ti at 1.51 Å beneath it as cut", "3 Ti, with IrPtIn3 at 1.51 Å beneath it as cut"]}, "method": {"name": "r²SCAN on a slab", "program": "dft", "known_error": "In our r²SCAN tests on four faces of Fe and Ni, work functions were 0.25 to 1.0 eV too low, and Fe's mean surface energy matched measurement; other magnets' are untested."}, "notes": ["The slab was started in the crystal's magnetic order, and no other was tried at the face.", "The surface stress is rough: in our test on one face of a metal, it went from 0.8 to 1.9 N/m with the mesh and the thickness.", "The moments are sizes, for each element's outermost atoms, however deep those lie. Each is within a sphere whose radius is about 0.4 of its atom's shortest bond, so a change in that bond at the face changes the value by that alone.", "The slab's two sides differ, so its energy and stress are their means, and any pair of numbers is in the order of the terminations.", "The slab is bare and stoichiometric. A learned potential (PET-OMat) chose its cut and starting positions, from which r²SCAN relaxed it, with its middle held. A reconstruction may have been missed, and no other thickness was tried.", "The values leave out spin–orbit coupling."], "caution": "The crystal's structure or ground state is in some doubt; see the notes after the results.", "values": {"mean_surface_energy_J_per_m2": 1.61, "work_function_eV": [4.37, 2.99], "mean_tensile_surface_stress_averaged_over_directions_N_per_m": 0.5, "outer_atoms_move_out_from_slab_middle_A": [{"Ir": -0.2, "Pt": -0.19, "In": 0.18}, {"Ti": -0.27}], "moment_within_spheres_of_topmost_atoms_μB": [{"Ti": 0.03}, {"Ti": 0.84}], "their_moment_within_spheres_in_the_crystal_μB": [{"Ti": {"least": 0, "greatest": 0.37}}, {"Ti": {"least": 0, "greatest": 0.37}}]}, "structure": {"cell": {"a": 7.389, "c": 3.025}, "sites": [["Ti", "3j", 0.0744, 0.3245, 0], ["Ir", "1b", 0, 0, 0.5], ["Pt", "1d", "1/3", "2/3", 0.5], ["In", "3k", 0.4316, 0.3361, 0.5]], "relaxed_in": "r²SCAN", "starting_structure": "a calculated one from the Open Quantum Materials Database", "slab": {"atoms": 32, "thickness_A": 12.1, "surface_cell": {"a": 7.37, "b": 7.39, "gamma": 60.2}}}, "ground_state": {"method": "r²SCAN", "program": "dft", "energy_above_hull_meV_per_atom": 2, "magnetic_order": "ferrimagnetic", "kind_of_order_is_decided_in_this_method": false}, "notes_on_the_results": {"notes": ["The cut breaks 19.0 Ti–In (3.00 to 3.08 Å), 6.3 In–In (3.02 Å), 6.3 Ti–Ir (2.61 to 2.67 Å), 6.3 Ti–Pt (2.73 to 2.75 Å), 6.3 Ti–Ti (3.02 Å), 2.1 Ir–Ir (3.02 Å) and 2.1 Pt–Pt (3.02 Å) bonds per nm², for the two new faces together.", "Another cut of this face gives 1.55 J/m².", "The remaining notes are on the crystal's structure and ground state.", "DFT often gives a metal weak moments that the real one lacks, so this one's may not be real.", "In its magnetic order, a distortion strains the crystal by up to 0.3% and shifts atoms by up to 0.03 Å, which is averaged out in the structure that is given."]}, "run_times": {"this_property": ["The learned potential PET-OMat, first guess at the structure, which DFT may not use (8 atoms): 11 s on 4 vCPUs (AMD EPYC).", "The learned potential PET-OMat, screening and relaxations of candidate slabs, 3 runs (at most 96 atoms): from 50 s (1 face) to 2.9 min (10 faces) on 16 vCPUs (AMD EPYC), summing to 4.7 min.", "r²SCAN relaxation in a fixed cell, 6 runs (spin-polarised, cell with vacuum): from 1.7 min (16 atoms, 60 k-points, 6 steps) to 33 min (48 atoms, 24 k-points, 6 steps) on 16 vCPUs (Intel Xeon), summing to 62 min.", "r²SCAN single point, 12 runs (spin-polarised): from 59 s (8 atoms, 1,584 k-points) to 13 min (64 atoms, 40 k-points, cell with vacuum) on 16 vCPUs, summing to 56 min.", "Together these used 33 vCPU-hours.", "These runs were for 6 cuts of its faces together."]}}